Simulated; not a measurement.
{"formula": "Nb2Ru3Al", "space_group": "Cmmm", "property": "plasma frequency and Fermi velocity", "method": {"name": "r²SCAN", "program": "The DFT code and BoltzTraP2 26.3.1", "known_error": "In our tests on 28 metals, its plasma frequencies missed the measured ones by 13% in the median and were mostly too high, most of all in the magnets Fe and FeSn, at 1.7 and 2.6 times the measured."}, "notes": ["BoltzTraP2 interpolated the bands from 375 irreducible k-points. The sums over the Fermi surface are at 300 K, without spin–orbit coupling. The plasma frequency is Drude's, unscreened. All electrons are taken to have one mean free path λ, which isn't calculated. Correlations that make electrons heavier are left out."], "values": {"plasma_frequency_eV": 3.67, "rms_fermi_velocity_1e5_m_per_s": 3.92, "resistivity_times_mean_free_path_1e-16_ohm_m2": 15.6, "lowest_plasma_frequency_eV": 1.87, "highest_plasma_frequency_eV": 4.6, "resistivity_times_mean_free_path_along_best_axis_1e-16_ohm_m2": 10.4, "resistivity_times_mean_free_path_along_worst_axis_1e-16_ohm_m2": 49.2}, "structure": {"cell": {"a": 4.365, "b": 13.218, "c": 3.11}, "sites": [["Nb", "4i", 0, 0.3364, 0], ["Ru", "2c", 0.5, 0, 0.5], ["Ru", "4j", 0, 0.1635, 0.5], ["Al", "2a", 0, 0, 0]], "relaxed_in": "r²SCAN", "starting_structure": "a calculated one from the Alexandria database"}, "ground_state": {"method": "r²SCAN", "program": "dft", "energy_above_hull_meV_per_atom": 86, "magnetic_order": "none"}, "notes_on_the_results": {"notes": ["The plasma frequency is 4.60 eV along c, 3.97 along a and 1.87 along b, with a root mean square of 3.67. On their own k-mesh, these sums have 0.50 states per eV and atom at the Fermi level.", "The resistivity times λ is 10.4 × 10⁻¹⁶ Ω m² along c, 13.1 along a and 49.2 along b, with a harmonic mean of 15.6."]}, "run_times": {"this_property": ["r²SCAN single point with band energies, 2 runs (6 atoms, 486 k-points): 17 s (bands at 152 k-points) and 38 s (bands at 320 k-points) on 4 vCPUs (Intel Xeon).", "r²SCAN single point with band energies (6 atoms, 486 k-points, bands at 375 k-points): 4 s on 16 vCPUs (AMD EPYC).", "BoltzTraP2, band interpolation and Boltzmann transport, 2 runs (6 atoms, 8 bands): 5 s (152 irreducible k-points) and 8 s (375 irreducible k-points) on 4 vCPUs (Intel Xeon).", "Together these used 5.6 vCPU-minutes."]}}